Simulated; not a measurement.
{"formula": "Ba4PtTi2O10", "space_group": "Cmce", "property": "doping limits", "method": {"name": "r²SCAN supercells of the charged native defects, at one k-point, corrected for their size, and set against HSE06's band edges", "program": "VASP 6.6.1, with our DFT code for the band edges and the permittivity, and pydefect 0.10.1 for the correction", "known_error": "Where two crystals' limits differed by 0.75 eV or more, the one with the lower value had reached the higher measured carrier density in 26 of 26 p-type pairs, mostly against three oxides, and 36 of 47 n-type ones, and in wide gaps the limits can be too hopeful by 0.7 eV or more."}, "notes": ["A limit is the Fermi level at which the first of these native defects costs nothing, and says nothing of whether a dopant dissolves or is shallow.", "The remaining notes are on the crystal's structure and ground state.", "In our tests on compounds of Rh, Ir, Pd, Pt or Au with oxygen or a halogen, the gap in r²SCAN was typically 30 to 50% narrower than HSE06's, which may itself be too wide.", "With spin–orbit coupling a gap in r²SCAN is usually too narrow, so it needn't be nearer the real one than the gap without."], "caution": "Some of these results are doubtful; see the notes after them.", "values": {"host_band_gap_eV": 3.71, "p_type_limit_above_valence_band_eV": 0.43, "n_type_limit_below_conduction_band_eV": 1.39, "growth_for_these_limits": "the best for each doping", "are_only_lower_bounds": true}, "structure": {"cell": {"a": 5.786, "b": 13.403, "c": 13.134}, "sites": [["Ba", "8f", 0, 0.0306, 0.3593], ["Ba", "8f", 0, 0.2346, 0.1049], ["Pt", "4a", 0, 0, 0], ["Ti", "8f", 0, 0.1368, 0.8444], ["O", "8e", 0.25, 0.3767, 0.25], ["O", "8f", 0, 0.0352, 0.151], ["O", "8f", 0, 0.2302, 0.351], ["O", "16g", 0.2251, 0.1095, 0.9615]], "relaxed_in": "r²SCAN", "starting_structure": "a calculated one from the Materials Project"}, "ground_state": {"method": "r²SCAN", "program": "our DFT code", "energy_above_hull_meV_per_atom": 0, "magnetic_order": "none"}, "notes_on_the_results": {"notes": ["The limits are from vacancies of Ba, Pt, Ti and O; interstitial Ba, Pt, Ti and O; the antisites O on Ba, O on Ti, O on Pt, Ba on O, Ti on O, Ti on Ba, Pt on O, Pt on Ba, Ba on Pt and Pt on Ti. Of the sites of O, only three were calculated. Net charges are in brackets, with any spin. With its electrons paired, each is taken at its usual charges, or, if it has none, at growing charges of both signs, up to one that is too great for it, and beyond 4 only as far as its ions' full charges lead. Unpaired electrons are tried where one of those states has a level for them. A listed state needn't be the defect's stable one anywhere in the gap, and at a high charge may include carriers that the host traps beside it. The supercell has 102 atoms, and its images lie 11.0 Å apart. There, at one mean-value k-point, away from Γ, VASP relaxed 162 defect structures with PBEsol, and then, with r²SCAN, each defect's best at each charge that it held. A relaxation stops, often at its first step in the second functional, once it is predicted to gain under 4 meV more in the first or 8 meV in the second, and that gain is counted. One that runs out of steps may have up to 50 meV left. The size correction (after Kumagai and Oba) uses a static permittivity of 17 to 35 by axis.", "Aligned by the mean electrostatic potential, HSE06's valence-band top lies 0.85 eV below r²SCAN's, and its conduction-band bottom 0.46 eV above r²SCAN's, whose gap is 2.40 eV with the supercell's settings. These values leave out spin–orbit coupling, which narrows the ground state's gap by 0.11 eV. In compounds of Pt, HSE06's gap may err either way, and the limits with it, which we haven't checked. The chemical potentials are bounded by the crystal's competing phases, calculated in our DFT code with r²SCAN at 0 K, and by O₂ at 1000 K and 1 bar, with free energies from CODATA and the NIST-JANAF tables. Any lower form of its own formula is ignored.", "p-type limit: 0.43 eV, counted from the valence-band top into the gap. With the Fermi level there, the O vacancy (2+) costs nothing. This is in the growth that favours p-type doping most, with chemical potentials, counted from the elements at 0 K, of −4.61 eV for Ba, −1.01 eV for Pt, −9.39 eV for Ti and −1.10 eV for O, in equilibrium with O₂ gas at 1000 K and 1 bar, solid Ba₂TiO₄ from the Materials Project and solid Ba₄PtO₆ from the Materials Project.", "In that growth, with the Fermi level at the valence-band top, the formation energies, in the order in which the donors would pin it, are −0.85 eV for the O vacancy (2+), 1.35 eV for Ti on O (6+), 1.13 eV for interstitial Ti (4+), 1.13 eV for Pt on O (4+), 1.89 eV for interstitial Pt (4+), 2.75 eV for Ti on O (5+, spin 1/2), 1.81 eV for Pt on O (3+, spin 1/2), 2.48 eV for Ba on O (4+), 2.17 eV for interstitial Pt (3+, spin 1/2), 1.56 eV for interstitial Pt (2+), 2.65 eV for interstitial Ti (3+, spin 1/2), 1.89 eV for interstitial Ba (2+), 4.19 eV for Ti on O (4+), 2.41 eV for Pt on O (2+), 3.81 eV for Ba on O (3+, spin 1/2), 2.66 eV for Ti on Ba (2+), 1.44 eV for the O vacancy (+, spin 1/2), 3.40 eV for Pt on Ba (2+), 3.73 eV for Ba on O (2+), 5.60 eV for Ti on O (3+, spin 1/2), 2.94 eV for interstitial Pt (+, spin 1/2), 4.01 eV for Pt on Ba (+, spin 1/2), 8.55 eV for Ti on O (2+), 4.44 eV for Ti on Ba (+, spin 1/2), 4.86 eV for Pt on O (+, spin 1/2), 5.48 eV for interstitial Ba (+, spin 1/2) and 10.73 eV for Ti on O (+, spin 1/2). Where a defect costs more at a greater charge, by these energies it never takes that charge with the Fermi level in the gap. Around the O vacancy (2+), its nearest Ti (at first 1.78 Å away) moves about 0.35 Å outwards.", "n-type limit: 1.39 eV, counted from the conduction-band bottom into the gap. With the Fermi level there, the Pt vacancy (4−) costs nothing. This is in the growth that favours n-type doping most, with chemical potentials, counted from the elements at 0 K, of −4.43 eV for Ba, 0.00 eV for Pt, −7.72 eV for Ti and −1.61 eV for O, in equilibrium with elemental Pt, solid Ba₂TiO₄ from the Materials Project and solid Ba₆PtTi₅O₁₈ from the Materials Project.", "In that growth, with the Fermi level at the conduction-band bottom, the formation energies, in the order in which the acceptors would pin it, are −5.57 eV for the Pt vacancy (4−), −2.07 eV for the Ba vacancy (2−), −3.95 eV for the Ti vacancy (4−), −3.38 eV for O on Pt (4−), −4.59 eV for O on Pt (6−), −4.10 eV for O on Ti (6−), −1.98 eV for the Ti vacancy (3−, spin 1/2), −2.59 eV for O on Ba (4−), −2.52 eV for O on Ti (4−), −0.95 eV for interstitial O (2−), −0.90 eV for Pt on Ti (2−), −1.21 eV for O on Pt (3−, spin 1/2), −1.03 eV for O on Ba (3−, spin 1/2), −0.79 eV for O on Ti (3−, spin 1/2), 0.04 eV for O on Ba (2−), 0.12 eV for Pt on O (4−), 0.10 eV for Pt on Ti (−, spin 1/2), 1.30 eV for O on Ti (2−, spin 1), 2.84 eV for Ba on O (4−), 1.60 eV for Ba on Pt (2−), 0.81 eV for interstitial O (−, spin 1/2), 1.74 eV for Pt on O (2−), 1.85 eV for O on Pt (2−), 4.77 eV for Ti on O (4−), 4.33 eV for Ba on O (3−, spin 1/2), 5.02 eV for Ba on O (2−), 6.30 eV for Ti on O (2−), 3.24 eV for Pt on O (−, spin 1/2), 3.87 eV for O on Ti (−, spin 3/2), 4.01 eV for Ba on Pt (−, spin 1/2), 6.62 eV for Ba on O (−, spin 1/2) and 7.70 eV for Ti on O (−, spin 1/2). Around the Pt vacancy (4−), its 6 nearest O (at first 2.03 Å away) move about 0.15 Å outwards.", "O on Ba (2+), O on Ba (+), O on Ti (2+), O on Ti (+), O on Pt (2+), O on Pt (+), Pt on O (6+), Pt on O (5+), the Ba vacancy (−) and O on Ba (−) are left out, since each doesn't hold that charge here, and takes electrons from the valence band or from distant atoms. Ba on O (+), O on Ti (5−), O on Pt (5−), Ti on O (3−) and Pt on O (3−) are left out, since each doesn't hold that charge here, and gives electrons to the conduction band or to distant atoms. Whether a defect holds a charge was tested only in PBEsol or r²SCAN, so a state that is left out might be held with the Fermi level between r²SCAN's band edge and HSE06's. The p-type limit lies beyond r²SCAN's own band edge, so such a state could pin the Fermi level sooner. Ti on Pt wasn't calculated, being neutral at the ions' usual charges. But such an added ion may take another charge, so a limit may be too hopeful. One of the runs for O on Ba (4−) gave no usable energy, so a cheaper form may have been missed. A hole or an electron in a wide orbital that is made of a band's own states is taken to move with that band's edge from r²SCAN to HSE06. The formation energies above include that change, which is 0.46 eV for interstitial Ba (+, spin 1/2) and 0.85 eV for Ba on O (3+, spin 1/2).", "A self-trapped hole in the perfect crystal, which isn't counted here, costs nothing with the Fermi level 0.55 eV above the valence-band top, so by this method it pins the Fermi level there first.", "The remaining notes are on the crystal's structure and ground state.", "The ground state's band edges weren't searched for again with spin–orbit coupling, so its gap with that may be too wide."]}, "run_times": {"this_property": ["Our DFT code, HSE06 single point with band energies (34 atoms, 24 k-points, bands at 1 k-point): 3.3 min on 32 vCPUs (AMD EPYC).", "Our DFT code, r²SCAN single point with band energies (34 atoms, 75 k-points, bands at 4 k-points): 15 s on 16 vCPUs (AMD EPYC).", "Our DFT code, r²SCAN DFPT Γ-point phonons, permittivity and Born charges with their ground state (34 atoms, 30 k-points, further k-points of its own for the field's response): 3.3 min on 16 vCPUs (AMD EPYC).", "pydefect, finite-size charge corrections, 222 runs: 2 to 10 s each on 4 vCPUs, summing to 11 min.", "Its runs, timed or not, include those on the perfect crystal, and any on an element, but not those behind its hull of competing phases."]}}